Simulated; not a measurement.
{"material": "amorphous Mo₆₀W₄₀", "family": "amorphous metals", "design": {"base": "Mo", "second": "W", "second_percent": 40, "third": null, "third_percent": 0, "fourth": null, "fourth_percent": 0}, "nominal_atomic_percent": {"Mo": 60.0, "W": 40.0}, "method": "The learned potential PET-MAD-S 1.6 cooled 6 melts of about 100 atoms (starting temperature 2500 to 2600 K) at 20 to 180 K/ps, with its pressure corrected to DFT's, to 45% of their starting temperature, and then to 300 K in a few ps. r²SCAN then relaxed each glass's atoms and volume at 0 K. So fast a quench leaves more disorder than a real glass has, and the composition may really crystallise or unmix. VASP then calculated the cells in r²SCAN at one k-point, without spin. A cell counts as relaxed if no force is over 0.15 eV/Å. A learned potential proposes how the ions follow a strain, and directions in which it slides are pinned. That can leave one cell's modulus a fifth too high. The moduli are Voigt's averages, an upper bound. Neighbours are counted within the mean of their solid-angle shells, and their means are over the atoms. The mean bond length is over all those pairs. The check against measurements used each kind of bond's median instead, and not this mean. The formation energy is from the elements' crystals and molecules, whose runs had their own cutoff and k-meshes, with no correction.", "check_against_measurements": {"summary": "Against measurements on amorphous metals, this method's mean error, and its root-mean-square error in a change, were: density 3% high and 9% (31 cases); Young's modulus 9% low and 17% (58 cases, and 2 with no value). Over amorphous materials of all sorts, they were 1% high and 2% for 50 bond lengths, and 1% high and 13% for 53 coordination numbers. No formation energy or thermal conductivity was compared. Magnetisations were compared almost only for alloys rich in Fe, Co and Ni. The spins start parallel, so a dilute alloy can keep a moment here and really be no ferromagnet, as Co₄₅Y₅₅ did, with 0.12 T.", "properties": {"density": {"bar": "missed, with an error in a change of 9%, against a bar of 5.5% and 80% for predicting no change", "least_change_taken_as_resolved": "10%"}, "Young's modulus": {"bar": "missed, with an error in a change of 17% (20% among films), against a bar of 11% and 81% for predicting no change", "least_change_taken_as_resolved": "22%"}}}, "density_g_per_cm3": {"mean": 13.395, "standard_error": 0.014, "cells": 4}, "youngs_modulus_gpa": null, "mean_coordination": {"mean": 12.92, "standard_error": 0.05, "cells": 4}, "mean_bond_length_angstrom": {"mean": 2.907, "standard_error": 0.002, "cells": 4}, "formation_energy_ev_per_atom": {"mean": 0.364, "standard_error": 0.013, "cells": 4}, "reuss_lower_bound_on_youngs_modulus_gpa": null, "neighbours": {"Mo": {"Mo": {"number": 7.692, "median_distance_angstrom": 2.899}, "W": {"number": 5.2, "median_distance_angstrom": 2.884}}, "W": {"Mo": {"number": 7.8, "median_distance_angstrom": 2.884}, "W": {"number": 5.162, "median_distance_angstrom": 2.884}}}, "notes_on_the_results": {"why_null": "Values of youngs_modulus_gpa and reuss_lower_bound_on_youngs_modulus_gpa that aren't known to be sound are left out.", "remarks": ["3 of the 6 melts showed Bragg peaks at first, and ended amorphous only when cooled again, faster.", "2 of the 6 melts ended with crystallites or stacked layers, and are left out."]}, "run_times": ["melt and quench on the learned potential PET-MAD-S 1.6, 6 runs (100 atoms): 7,146 to 12,755 s each on 4 vCPUs (AMD EPYC, Intel Xeon).", "r²SCAN relaxation in VASP, 4 runs (100 atoms): 1,280 to 2,615 s each on 16 vCPUs (AMD EPYC, Intel Xeon).", "r²SCAN elastic constants in VASP, 4 runs (100 atoms): 1,244 to 1,834 s each on 16 vCPUs (AMD EPYC, Intel Xeon)."]}